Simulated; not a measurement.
{"formula": "BaTiS4", "space_group": "C2/c", "property": "large polarons", "method": {"name": "r²SCAN+rVV10, by Fröhlich's model and Feynman's solution of it, from the band masses, the Born charges and the vibrations at Γ, with the response to a field in r²SCAN", "program": "dft", "known_error": "In our tests on six simple semiconductors and halides, the electrons' coupling lay within 20% of the value that follows from measurements in five (listed by Devreese, arXiv:cond-mat/0004497) and was half of it in CuCl (whose measured phonon we took from memory), and holes, edges of d or f bands and compounds of Pb, Bi or Po weren't tested."}, "notes": ["Masses are in electron masses, at the polar phonons' energy from each band edge, and α is the Fröhlich coupling. The model leaves out short-range forces, which can trap a carrier whatever its α.", "Here k is in the reciprocal vectors of the cell that is given.", "The remaining notes are on the crystal's structure and ground state.", "The gap in r²SCAN+rVV10 is typically 20 to 30% too narrow, by our tests."], "caution": "Some of these results are doubtful; see the notes after them.", "values": {"electron_frohlich_coupling": null, "electron_polaron_binding_meV": null, "electron_polaron_mass_m_e": null, "hole_frohlich_coupling": null, "hole_polaron_binding_meV": null, "hole_polaron_mass_m_e": null, "mean_longitudinal_polar_phonon_meV": 26}, "structure": {"cell": {"a": 6.986, "b": 16.708, "c": 5.671, "beta": 95.96}, "sites": [["Ba", "4e", 0, 0.1803, 0.25], ["Ti", "4e", 0, 0.4147, 0.25], ["S", "8f", 0.1266, 0.4421, 0.6695], ["S", "8f", 0.2503, 0.3345, 0.2163]], "relaxed_in": "r²SCAN+rVV10", "starting_structure": "a calculated one from the Alexandria database"}, "ground_state": {"method": "r²SCAN+rVV10", "program": "dft", "energy_above_hull_meV_per_atom": 128, "magnetic_order": "none"}, "notes_on_the_results": {"notes": ["ε∞ is 5.48 and ε₀ is 10.9, and 1/ε∞ − 1/ε₀, as a mean over directions, is 0.0905. The longitudinal polar modes that screen most lie between 14 and 57 meV. One mean stands for them only roughly.", "Electrons, at a point near k = (0.44, 0, −0.33): the conductivity mass is 2.6, and α uses ⟨√m⟩² = 2.8. Summed over the polar modes, α is 3.63, and with a mean phonon of 26 meV the length √(ħ/2mω) is 7.2 Å. The polaron is bound by 101 meV, and its mass is 6.6. By direction and band, the masses run from about 1.4 to 4.4 or more, so one mass stands for them only roughly. None of these numbers for the electrons counts as a value, since in r²SCAN+rVV10 another valley at a point near k = (0.13, 1, 0.22), or a flat stretch of the band, lies within 0.05 eV of their edge, and the model leaves that out.", "Holes, at the zone-boundary point k = (0, 1, 0): the conductivity mass is 1.2, and α uses ⟨√m⟩² = 1.6. Summed over the polar modes, α is 2.64, and with a mean phonon of 27 meV the length √(ħ/2mω) is 9.5 Å. The polaron is bound by 73.1 meV, and its mass is 2.7. With the band's anisotropy, the coupling is taken to add to the polaron's mass as α = 3.77 would in a round band. By direction and band, the masses run from about 0.52 to 9.7 or more, so one mass stands for them only roughly. None of these numbers for the holes counts as a value, since in r²SCAN+rVV10 another valley at a point near k = (0.01, 0, 0.39), or a flat stretch of the band, lies within 0.05 eV of their edge, and the model leaves that out."]}, "run_times": {"this_property": ["r²SCAN+rVV10 finite-difference Γ-point phonons with their ground state (12 atoms, 48 k-points): 2.5 min on 16 vCPUs (Intel Xeon).", "r²SCAN DFPT permittivity and Born charges with their ground state (12 atoms, 48 k-points, further k-points of its own for the field's response): 26 s on 16 vCPUs (Intel Xeon).", "r²SCAN+rVV10 single point with band energies, 2 runs (12 atoms, 32 k-points): 21 s (bands at 105 k-points) and 24 s (bands at 197 k-points) on 16 vCPUs (Intel Xeon).", "r²SCAN+rVV10 single point with band energies, 6 runs (12 atoms, 32 k-points): from 13 s (bands at 1 k-point) to 22 s (bands at 16 k-points) on 4 vCPUs (Intel Xeon), summing to 1.8 min.", "Together these used 67 vCPU-minutes."]}}